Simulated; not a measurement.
{"formula": "Na2WO4", "space_group": "Fd-3m", "property": "the electronic and static permittivities, Born charges and optical vibrations at Γ", "method": {"name": "the dielectric response, starting from the crystal as relaxed in PBE+U (U = 6.2 eV on W)", "program": "our DFT code", "run_in": "PBE+U", "as_run": ["Our DFT code calculated the response to a field and the vibrations at Γ by perturbation theory in PBE+U, for the relaxed crystal."], "by_quantity": ["birefringence: PBE+U, of the electrons alone, at long wavelengths; in size", "refractive index: PBE+U, of the electrons alone, at long wavelengths"], "in_general": "Perturbation theory gives the electronic permittivity and, except in most magnets, the Born charges. Where it can't take the ground state's functional, another stands in. Harmonic vibrations give the ions' part. Against measurements, r²SCAN's electronic permittivity was typically 5% off (HSE06's 2%), at worst 31% high or 66% low, and the top frequency 3%. Across 120 crystals, r²SCAN's static permittivity was typically 4% off below 20, and 21% above. Our DFT code gives the electrons' response and force constants. A repeat uses VASP. Our own scripts take slopes where runs give only forces or Berry phases, impose symmetry and sum rules, find the modes, and apply Gonze and Lee's formulas."}, "notes": ["Our DFT code calculated the response to a field and the vibrations at Γ by perturbation theory in PBE+U, for the relaxed crystal."], "values": {"electronic_permittivity": 2.8, "static_permittivity": 6.5, "refractive_index": 1.673, "birefringence": 0, "lowest_optical_vibration_at_Γ_in_cm⁻¹": 87, "highest_vibration_at_Γ_without_the_longitudinal_shift_in_cm⁻¹": 906, "highest_vibration_at_Γ_with_the_longitudinal_shift_in_cm⁻¹": 906}, "structure": {"origin_choice": 2, "cell": {"a": 9.251}, "sites": [["Na", "16c", 0, 0, 0], ["W", "8b", 0.375, 0.375, 0.375], ["O", "32e", 0.2626, 0.2626, 0.2626]], "relaxed_in": "PBE+U (U = 6.2 eV on W)", "starting_structure": "a measured one from the Crystallography Open Database"}, "notes_on_the_results": {"notes": ["Electronic permittivity ε∞, with the ions held: 2.80. Well below the gap and above the vibrations, the mean gives a refractive index of 1.673.", "Born charges in e, as means over directions: Na +1.25 (principal values +0.79, +1.49 and +1.49), W +3.31, O −1.45 (principal values −2.54, −0.91 and −0.91).", "Static permittivity, with the ions free and the cell held: 6.51. Of the 3.72 that the ions add to the mean, 1.37 comes from the vibration at 153 cm⁻¹ (kinetic energy 83% Na and 15% W), 1.14 from that at 206 cm⁻¹ (97% Na) and 0.74 from that at 282 cm⁻¹ (86% O). The polar vibrations' mean frequency, weighted by what each adds and taken over inverse squares, is 197 cm⁻¹.", "Optical vibrations at Γ, without the longitudinal shift, in cm⁻¹: 87 (×3), 119 (×3), 153* (×3), 160 (×3), 184 (×2), 206* (×3), 218 (×3), 268, 282* (×3), 301 (×2), 365 (×3), 369 (×2), 784 (×3), 800* (×3), 900, 906. Those marked * are infrared-active. The lowest one's kinetic energy is 81% W and 19% O, and the highest one's 100% O. With the field that a long polar wave brings, the polar vibrations reach 869 cm⁻¹ at most, so the highest frequency is still the 906 of one that isn't polar."]}, "run_times": {"this_calculation": ["Our DFT code, PBE+U DFPT Γ-point phonons, permittivity and Born charges with their ground state (14 atoms, 4×4×4 k-mesh): 2.1 min on 4 vCPUs (Intel Xeon)."]}}